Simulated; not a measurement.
{"formula": "Al2TeSe4", "space_group": "I4/m", "property": "phonon spectrum", "method": {"name": "harmonic phonons by finite displacements in r²SCAN+rVV10", "program": "The DFT code for the forces and phonopy 4.13 for the interpolation, with our own scripts for the force constants and sums", "known_error": "In our tests of r²SCAN on insulators without moments, the highest optical frequency at Γ, without any longitudinal shift, was typically 1.3% from the measured one (91 crystals) and the entropy at 298 K 1.2% (62), with nine in ten within about 6 and 4%, but one soft polar mode was 30% too low."}, "notes": ["The force constants are from frozen waves at 4 distinct wavevectors, on a superlattice that is at least 12 Å across.", "The LO–TO splitting is from Born charges and ε∞ found by perturbation theory with r²SCAN.", "The sums over the modes are given whether or not the crystal survives to each temperature, and leave out anharmonicity and thermal expansion.", "An instability between the calculated wavevectors could be missed, as could a weak one to a uniform strain.", "The Debye temperature is that of a Debye spectrum with the same mean frequency, and can lie far from the usual one, which rests on the sound waves.", "The dispersion's lines are in the reciprocal axes of the conventional cell, and run from Γ up to the wave that doubles the primitive cell. A point with * is interpolated, which is least sure for the lowest branches, and can make a real mode imaginary. At ζ = 0 the longitudinal modes have their shift for that direction.", "Wavevectors q are in the reciprocal axes of the conventional cell.", "The values leave out spin–orbit coupling.", "The remaining notes are on the crystal's structure and ground state.", "The gap in r²SCAN+rVV10 is typically 20 to 30% too narrow, by our tests.", "With spin–orbit coupling a gap in r²SCAN+rVV10 is usually too narrow, so it needn't be nearer the real one than the gap without."], "structure": {"cell": {"a": 7.548, "c": 6.352}, "sites": [["Al", "4d", 0, 0.5, 0.25], ["Te", "2a", 0, 0, 0], ["Se", "8h", 0.1731, 0.3332, 0]], "relaxed_in": "r²SCAN+rVV10", "starting_structure": "a calculated one, made by putting other elements into a structure from the Materials Project or the Crystallography Open Database and relaxing it with the learned potential PET-OMat"}, "values": {"has_imaginary_modes": false, "highest_frequency_cm-1": 449, "optical_frequencies_at_gamma_cm-1": [94, 94, 106, 108, 108, 127, 127, 128, 128, 177, 179, 214, 298, 298, 341, 341, 346, 418], "frequencies_at_zone_boundary_cm-1": {"q = (1/2, 0, 1/2)": [47, 53, 74, 81, 92, 95, 100, 112, 114, 132, 134, 144, 149, 204, 205, 301, 303, 350, 368, 382, 403], "q = (1/2, 1/2, 0)": [51, 57, 66, 70, 78, 91, 99, 109, 124, 144, 147, 149, 178, 179, 211, 299, 301, 345, 359, 384, 408], "q = (0, 0, 1)": [58, 58, 80, 80, 87, 90, 90, 93, 121, 129, 129, 135, 178, 189, 216, 297, 297, 348, 362, 362, 449]}, "dispersion_cm-1": {"(ζ, 0, 0)": {"ζ = 0": [0, 0, 0, 94, 102, 106, 108, 108, 127, 128, 128, 162, 177, 179, 214, 298, 298, 341, 346, 373, 418], "ζ = 1/4*": [22, 29, 37, 89, 93, 94, 108, 114, 122, 129, 136, 156, 178, 182, 213, 296, 300, 346, 346, 377, 416], "ζ = 1/2*": [42, 53, 57, 81, 83, 83, 105, 112, 121, 129, 138, 150, 182, 182, 213, 294, 303, 346, 354, 379, 421], "ζ = 3/4*": [55, 61, 73, 78, 81, 84, 98, 104, 123, 129, 132, 142, 179, 187, 214, 296, 300, 347, 360, 369, 438], "ζ = 1": [58, 58, 80, 80, 87, 90, 90, 93, 121, 129, 129, 135, 178, 189, 216, 297, 297, 348, 362, 362, 449]}, "(ζ, ζ, 0)": {"ζ = 0": [0, 0, 0, 94, 102, 106, 108, 108, 127, 128, 128, 162, 177, 179, 214, 298, 298, 341, 346, 373, 418], "ζ = 1/8*": [20, 21, 24, 92, 97, 98, 105, 115, 121, 132, 134, 161, 177, 179, 213, 298, 298, 345, 346, 374, 417], "ζ = 1/4*": [38, 38, 44, 85, 89, 89, 102, 115, 121, 138, 140, 157, 178, 180, 212, 298, 299, 346, 352, 377, 413], "ζ = 3/8*": [48, 51, 58, 76, 82, 89, 100, 111, 124, 142, 144, 153, 178, 180, 211, 299, 300, 345, 357, 382, 410], "ζ = 1/2": [51, 57, 66, 70, 78, 91, 99, 109, 124, 144, 147, 149, 178, 179, 211, 299, 301, 345, 359, 384, 408]}, "(0, 0, ζ)": {"ζ = 0": [0, 0, 0, 94, 94, 107, 108, 108, 127, 127, 128, 128, 177, 179, 214, 298, 298, 341, 341, 402, 418], "ζ = 1/4*": [25, 25, 54, 95, 95, 101, 101, 111, 124, 127, 127, 130, 147, 200, 211, 298, 298, 345, 345, 408, 409], "ζ = 1/2*": [45, 45, 84, 84, 84, 101, 101, 107, 126, 126, 126, 128, 138, 205, 211, 298, 298, 352, 352, 386, 424], "ζ = 3/4*": [55, 55, 77, 77, 90, 91, 100, 100, 123, 126, 126, 133, 162, 197, 215, 297, 297, 359, 359, 360, 441], "ζ = 1": [58, 58, 80, 80, 87, 90, 90, 93, 121, 129, 129, 135, 178, 189, 216, 297, 297, 348, 362, 362, 449]}}, "density_of_states": {"bin_width_cm-1": 25, "percent_of_modes": [0, 4, 10, 16, 12, 14, 4, 4, 6, 0, 0, 4, 5, 2, 9, 4, 4, 1]}, "mean_frequency_cm-1": 183, "mean_frequency_by_element_cm-1": {"Al": 303, "Te": 93, "Se": 145}, "debye_temperature_of_the_mean_frequency_K": 351, "widest_gap_cm-1": 78, "branch_groups": [{"branches": 15, "range_cm-1": [0, 216], "kinetic_energy_percent": {"Se": 73, "Te": 20}}, {"branches": 2, "range_cm-1": [294, 307], "kinetic_energy_percent": {"Al": 78, "Se": 22}}, {"branches": 4, "range_cm-1": [341, 449], "kinetic_energy_percent": {"Al": 83, "Se": 17}}], "zero_point_energy_meV_per_atom": 34.0, "vibrational_free_energy_meV_per_atom": {"50 K": 33, "100 K": 29, "200 K": 8, "298 K": -22, "600 K": -159, "1000 K": -398}, "vibrational_entropy_J_per_K_mol_atoms": {"50 K": 4.7, "100 K": 12.8, "200 K": 25.6, "298 K": 34.4, "600 K": 51.0, "1000 K": 63.6}, "isochoric_heat_capacity_J_per_K_mol_atoms": {"50 K": 8.4, "100 K": 15.3, "200 K": 21.0, "298 K": 22.9, "600 K": 24.4, "1000 K": 24.7}, "isochoric_specific_heat_at_298_K_J_per_g_K": 0.323, "mean_on_site_force_constant_N_per_m": {"Al": 165, "Te": 79, "Se": 127}, "rms_displacement_along_one_axis_at_298_K_Å": {"Al": 0.105, "Te": 0.11, "Se": 0.103}, "rms_displacement_along_one_axis_at_0_K_Å": {"Al": 0.054, "Te": 0.042, "Se": 0.044}, "rms_displacement_by_axis_at_298_K_Å": {"Al": {"c": 0.086, "perpendicular to c": 0.113}, "Te": {"c": 0.096, "perpendicular to c": 0.116}, "Se": {"c": 0.098, "perpendicular to c": 0.106}}}, "ground_state": {"method": "r²SCAN+rVV10", "program": "dft", "energy_above_hull_meV_per_atom": 0, "magnetic_order": "none"}, "notes_on_the_results": {"notes": ["The optical frequencies at Γ are without the shift of the longitudinal modes, which takes none above the highest.", "The zone's boundary is listed only where a wave doubles the cell. The softest mode there has 49% of its kinetic energy on Se and 46% on Te, and moves the atoms mostly perpendicular to c. Te moves furthest."]}, "run_times": {"this_property": ["r²SCAN+rVV10 single point, 9 runs (7 atoms, 128 k-points): 14 to 31 s each on 4 vCPUs (AMD EPYC), summing to 4.1 min.", "r²SCAN+rVV10 single point, 23 runs (14 atoms, 64 k-points): 12 to 29 s each on 16 vCPUs, summing to 5.6 min.", "r²SCAN DFPT permittivity and Born charges with their ground state (7 atoms, 96 k-points, further k-points of its own for the field's response): 19 s on 16 vCPUs (Intel Xeon).", "phonopy, phonon spectrum and thermal properties from given force constants (7 atoms): 2 s on 4 vCPUs (AMD EPYC).", "phonopy, phonon density of states from given force constants (7 atoms): 2 s on 4 vCPUs (AMD EPYC).", "phonopy, phonon dispersion from given force constants (7 atoms): 2 s on 4 vCPUs (AMD EPYC).", "Together these used 1.8 vCPU-hours."]}}